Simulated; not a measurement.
{"material": "amorphous In₅₅Zn₃₁Al₁₄ oxide", "family": "amorphous oxide semiconductors", "design": {"base": "In", "second": "Al", "second_percent": 14, "third": "Zn", "third_percent": 31, "fourth": null, "fourth_percent": 0}, "nominal_atomic_percent": {"Al": 5.97, "In": 23.45, "O": 57.36, "Zn": 13.22}, "method": "One cell of this glass, which learned potentials quenched from the melt and DFT then relaxed. One cell's values scatter about the glass's. Springs kept the hot anions from pairing. So fast a quench leaves more disorder than a real glass has, and the composition may really crystallise or unmix. VASP then calculated the cells in r²SCAN+rVV10 at one k-point, without spin. A cell counts as relaxed if no force is over 0.15 eV/Å. A learned potential proposes how the ions follow a strain or a field, and directions in which it slides are pinned. That can leave one cell's modulus a fifth too high. The moduli are Voigt's averages, an upper bound. Neighbours are counted within 1.32 times the cation's usual distance to its three nearest anions, and their means are over the cations. The mean bond length averages each kind of bond's median. The formation energy is from the elements' crystals and molecules, whose runs had their own cutoff and k-meshes, with no correction. The electrons' responses are plain r²SCAN's. The spectrum is of independent electrons on a finer mesh, with the empty bands raised by HSE06's shift. Tauc's line is fitted where α is 30,000 to 200,000 per cm, and no gap is given where it ends well below the cells' lowest transitions. The index is at 633 nm, from ε∞ in a finite field, with that spectrum's dispersion.", "check_against_measurements": {"summary": "Against measurements on dense films and bulk glasses of oxides and oxynitrides, this method's mean error, and its root-mean-square error in a change, were: density 1% low and 5% (45 cases); Young's modulus 18% low and 21% (29 cases); index 1% high and 3% (34 cases); dielectric constant κ 3% low and 37% (76 cases); Tauc gap 13% low and 23% (31 cases, and 1 with no value). Over amorphous materials of all sorts, they were 1% high and 2% for 50 bond lengths, and 1% high and 13% for 53 coordination numbers. No formation energy or thermal conductivity was compared.", "properties": {"density": {"bar": "met", "least_change_taken_as_resolved": "12%"}, "Young's modulus": {"bar": "missed, with an error in a change of 21% (23% among films), against a bar of 11% and 64% for predicting no change", "least_change_taken_as_resolved": "26%"}, "refractive index": {"bar": "missed, with an error in a change of 4.1% among films, against a bar of 3.5% and 19% for predicting no change", "least_change_taken_as_resolved": "7%"}, "dielectric constant κ": {"bar": "missed, with an error in a change of 37% (45% among films), against a bar of 15% and 90% for predicting no change", "least_change_taken_as_resolved": "57%"}, "mean bond length": {"bar": "missed, with an error in a change of 2.7% among films, against a bar of 2% and 22% for predicting no change", "least_change_taken_as_resolved": "4%"}, "mean coordination number": {"bar": "missed, with an error in a change of 13% (15% among films), against a bar of 10% and 69% for predicting no change", "least_change_taken_as_resolved": "17%"}}}, "atoms_in_the_cell": {"Al": 6, "In": 24, "O": 58, "Zn": 13}, "density_g_per_cm3": 6.167, "youngs_modulus_gpa": 116.394, "mean_coordination": 5.163, "mean_bond_length_angstrom": 2.086, "formation_energy_ev_per_atom": -1.931, "bulk_modulus_gpa": 104.403, "shear_modulus_gpa": 44.284, "failures": [], "structure_from_the_learned_potential": {"cubic_cell_side_angstrom": 10.838, "positions_angstrom": {"Al": [[7.389, 3.793, 4.348], [0.567, 8.706, 2.8], [9.235, 3.69, 1.301], [10.751, 0.847, 2.084], [3.679, 8.63, 3.855], [2.421, 1.276, 10.654]], "In": [[7.847, 0.773, 2.018], [4.347, 5.304, 3.11], [9.317, 5.93, 3.591], [0.966, 1.182, 7.782], [3.599, 6.339, 6.196], [5.329, 2.226, 0.788], [8.882, 1.525, 9.871], [2.425, 9.187, 8.328], [7.744, 6.722, 6.37], [0.359, 6.721, 7.979], [0.214, 9.942, 10.523], [9.722, 6.715, 0.384], [4.219, 2.892, 5.386], [3.464, 3.56, 8.479], [4.466, 6.87, 9.329], [8.0, 1.217, 6.591], [6.82, 8.425, 2.627], [9.192, 9.102, 4.659], [7.172, 4.085, 9.319], [5.297, 0.896, 8.437], [6.795, 5.556, 1.237], [9.367, 9.262, 7.9], [4.645, 9.487, 0.484], [5.596, 0.173, 4.144]], "O": [[10.136, 0.266, 8.803], [3.654, 1.108, 4.398], [10.522, 7.612, 3.821], [8.286, 7.106, 1.818], [7.3, 0.298, 8.842], [0.922, 1.533, 3.486], [4.6, 9.351, 5.22], [8.091, 5.575, 8.096], [4.27, 0.618, 10.557], [2.509, 5.749, 1.751], [4.692, 9.379, 2.606], [3.077, 2.494, 1.03], [0.472, 6.035, 10.047], [8.354, 4.957, 5.369], [0.177, 2.332, 6.278], [4.309, 9.97, 7.828], [9.275, 10.482, 6.182], [10.364, 5.07, 1.85], [0.434, 8.668, 8.84], [8.278, 2.361, 4.867], [3.046, 4.377, 6.542], [7.353, 8.488, 7.475], [7.927, 4.335, 2.729], [6.752, 9.984, 1.041], [5.773, 8.472, 9.856], [5.253, 6.821, 7.282], [3.216, 5.221, 9.67], [3.117, 8.237, 10.341], [6.138, 5.806, 10.014], [6.022, 1.591, 2.68], [1.279, 0.49, 0.976], [7.438, 2.349, 0.365], [9.502, 0.158, 0.742], [5.963, 1.032, 6.171], [7.532, 10.187, 3.668], [0.475, 8.258, 1.084], [3.565, 6.913, 4.274], [2.969, 3.857, 3.803], [2.374, 7.249, 7.54], [3.633, 1.847, 7.232], [5.678, 4.182, 4.643], [2.061, 9.209, 3.576], [0.198, 4.675, 7.687], [9.791, 7.57, 6.657], [8.345, 2.757, 8.057], [1.668, 10.453, 6.472], [1.923, 0.063, 9.379], [7.753, 7.536, 4.443], [10.459, 10.189, 3.167], [8.821, 8.266, 9.873], [9.524, 2.171, 2.378], [10.172, 2.959, 10.734], [5.114, 4.236, 1.383], [0.123, 4.517, 4.43], [8.426, 4.871, 0.084], [1.835, 2.596, 9.405], [5.353, 2.903, 9.279], [5.536, 6.814, 2.271]], "Zn": [[3.281, 4.401, 0.575], [0.408, 4.076, 9.649], [9.257, 4.192, 7.029], [1.246, 4.876, 2.919], [2.668, 2.124, 2.914], [1.127, 4.026, 6.024], [10.224, 2.591, 4.37], [1.255, 10.81, 4.595], [7.335, 7.165, 9.159], [5.565, 8.809, 6.926], [7.393, 9.631, 10.123], [3.554, 0.052, 6.164], [1.872, 6.955, 0.332]]}}, "structure_relaxed_by_dft": {"cubic_cell_side_angstrom": 10.813, "positions_angstrom": {"Al": [[7.356, 3.766, 4.327], [0.568, 8.691, 2.791], [9.22, 3.684, 1.299], [10.726, 0.842, 2.081], [3.669, 8.615, 3.838], [2.418, 1.269, 10.632]], "In": [[7.834, 0.773, 2.033], [4.322, 5.293, 3.094], [9.296, 5.908, 3.598], [0.975, 1.185, 7.762], [3.605, 6.335, 6.167], [5.319, 2.22, 0.8], [8.862, 1.519, 9.843], [2.418, 9.166, 8.306], [7.692, 6.687, 6.359], [0.36, 6.702, 7.956], [0.207, 9.909, 10.495], [9.711, 6.706, 0.395], [4.187, 2.885, 5.371], [3.445, 3.561, 8.454], [4.46, 6.858, 9.293], [7.989, 1.213, 6.579], [6.801, 8.408, 2.623], [9.171, 9.061, 4.661], [7.163, 4.076, 9.3], [5.28, 0.898, 8.413], [6.778, 5.545, 1.234], [9.346, 9.239, 7.873], [4.631, 9.468, 0.48], [5.585, 0.179, 4.145]], "O": [[10.117, 0.265, 8.774], [3.642, 1.099, 4.38], [10.501, 7.588, 3.802], [8.266, 7.097, 1.818], [7.286, 0.295, 8.81], [0.909, 1.533, 3.485], [4.602, 9.317, 5.205], [8.091, 5.562, 8.083], [4.264, 0.626, 10.528], [2.511, 5.738, 1.746], [4.672, 9.38, 2.595], [3.07, 2.488, 1.029], [0.473, 6.022, 10.022], [8.314, 4.924, 5.36], [0.177, 2.323, 6.261], [4.303, 9.943, 7.817], [9.272, 10.463, 6.161], [10.351, 5.061, 1.846], [0.432, 8.641, 8.807], [8.24, 2.328, 4.836], [3.047, 4.377, 6.524], [7.353, 8.473, 7.453], [7.909, 4.321, 2.717], [6.733, 9.979, 1.052], [5.769, 8.449, 9.84], [5.279, 6.788, 7.244], [3.203, 5.221, 9.644], [3.11, 8.226, 10.312], [6.117, 5.788, 9.993], [6.018, 1.612, 2.699], [1.282, 0.481, 0.982], [7.412, 2.348, 0.351], [9.479, 0.155, 0.741], [5.942, 1.04, 6.17], [7.513, 10.161, 3.681], [0.476, 8.239, 1.077], [3.543, 6.899, 4.25], [2.937, 3.852, 3.796], [2.394, 7.22, 7.537], [3.579, 1.837, 7.209], [5.648, 4.171, 4.631], [2.053, 9.201, 3.573], [0.213, 4.659, 7.669], [9.766, 7.545, 6.617], [8.334, 2.749, 8.035], [1.65, 10.408, 6.466], [1.923, 0.063, 9.361], [7.722, 7.506, 4.435], [10.422, 10.165, 3.161], [8.818, 8.261, 9.858], [9.5, 2.17, 2.366], [10.151, 2.94, 10.711], [5.104, 4.225, 1.384], [0.102, 4.51, 4.427], [8.417, 4.865, 0.082], [1.832, 2.594, 9.394], [5.339, 2.905, 9.229], [5.51, 6.81, 2.26]], "Zn": [[3.269, 4.387, 0.563], [0.412, 4.071, 9.636], [9.248, 4.183, 7.007], [1.242, 4.855, 2.913], [2.651, 2.106, 2.902], [1.132, 4.024, 6.002], [10.19, 2.58, 4.36], [1.234, 10.786, 4.6], [7.33, 7.147, 9.151], [5.57, 8.806, 6.912], [7.384, 9.616, 10.112], [3.535, 0.042, 6.146], [1.883, 6.93, 0.323]]}}, "run_times": ["melt and quench on the learned potential PET-MAD-S 1.6 (with VASP's single points, to correct its pressure), 6 runs (96 to 103 atoms): 2,283 to 4,451 s each on 16 vCPUs (AMD EPYC, Intel Xeon).", "r²SCAN+rVV10 relaxation in VASP, 6 runs (96 to 103 atoms): 1,207 to 11,661 s each on 16 vCPUs (AMD EPYC).", "r²SCAN response to a field in VASP, 4 runs (101 to 103 atoms): 3,016 to 3,931 s each on 16 vCPUs (AMD EPYC, Intel Xeon).", "r²SCAN+rVV10 force constants in VASP, 4 runs (101 to 103 atoms): 1,576 to 2,938 s each on 16 vCPUs (AMD EPYC, Intel Xeon).", "r²SCAN+rVV10 elastic constants in VASP, 6 runs (96 to 103 atoms): 2,703 to 5,059 s each on 16 vCPUs (AMD EPYC).", "HSE06 levels in VASP, 4 runs (101 to 103 atoms): 191 to 343 s each on 16 vCPUs (AMD EPYC, Intel Xeon).", "r²SCAN optical spectrum in VASP, 4 runs (101 to 103 atoms): 1,303 to 2,266 s each on 16 vCPUs (AMD EPYC, Intel Xeon)."]}